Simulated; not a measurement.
{"formula": "Ti7MoN8", "space_group": "Fm-3m", "property": "core-level shift in X-ray photoemission", "of": {"line": "Ti 2p", "reference": "titanium, in space group 194"}, "method": {"name": "r²SCAN without spin–orbit coupling, with a core electron lifted to the Fermi level on one atom in a supercell of 64 atoms, and the valence electrons relaxed (ΔSCF). Our own script subtracts the reference crystal's result", "program": "VASP 6.6.1", "known_error": "In our tests on 43 lines of metals it missed the measured shifts by 0.3 eV on average, and Pd's and Pt's in intermetallics were about 0.6 too high."}, "notes": ["The sites of Ti are numbered as the structure lists them, and a value without a site is the mean over its atoms.", "A positive shift is a higher binding energy than the reference's. The initial-state part is from the level's depth in the ground state, and the screening part is positive where the hole is screened less well than in the reference. Satellites, vibrations and surfaces are left out.", "The level's depth is from the crystal's own cell, and the screening part from two runs of the supercell with the same settings, with the hole and without. There the hole's atom is a species of its own, and the others may have softer PAW files.", "The reference was calculated at its measured structure."], "structure": {"cell": {"a": 8.484}, "sites": [["Ti", "4a", 0, 0, 0], ["Ti", "24d", 0, 0.25, 0.25], ["Mo", "4b", 0.5, 0.5, 0.5], ["N", "8c", 0.25, 0.25, 0.25], ["N", "24e", 0.2448, 0, 0]], "relaxed_in": "r²SCAN", "starting_structure": "an ordered model of a disordered alloy, made by putting other elements into a structure from the Materials Project or the Crystallography Open Database and relaxing it with the learned potential PET-OMat"}, "values": {"binding_energy_from_the_fermi_level_eV": 454.87, "binding_energy_shift_eV": 1.07, "initial_state_part_eV": 1.14, "screening_part_eV": -0.07, "binding_energy_from_the_fermi_level_by_site_eV": {"Ti1": 455.19, "Ti2": 454.81}, "binding_energy_shift_by_site_eV": {"Ti1": 1.39, "Ti2": 1.01}, "initial_state_part_by_site_eV": {"Ti1": 1.38, "Ti2": 1.1}, "screening_part_by_site_eV": {"Ti1": 0.01, "Ti2": -0.09}, "counted_from": "the Fermi level", "reference_counted_from": "the Fermi level"}, "ground_state": {"method": "r²SCAN", "program": "our DFT code", "energy_above_hull_meV_per_atom": 29, "magnetic_order": "none"}, "run_times": {"this_property": ["VASP, r²SCAN ground state with its core levels, 2 runs: 37 s (2 atoms, 6,776 k-points) and 2.6 min (16 atoms, 9×9×9 k-mesh) on 16 vCPUs (AMD EPYC).", "VASP, r²SCAN ΔSCF core-level binding energy from a ground state and a core-hole run, 3 runs: from 8.3 min (36 atoms, 4×4×4 k-mesh) to 15 min (64 atoms, 54 k-points) on 16 vCPUs, summing to 38 min.", "Together these used 11 vCPU-hours.", "Its runs, timed or not, include those on its reference."]}}